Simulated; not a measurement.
{"formula": "NaPtO3", "space_group": "R-3", "property": "orbital make-up of the electronic states", "method": {"name": "r²SCAN, with Löwdin's projections of the states", "program": "our DFT code", "known_error": "In our tests on 61 crystals, our DFT code and VASP agreed within 0.05 eV on a centre and 1 point on a share nine times in ten, but another choice of orbitals often changes a share by 10 to 60% of itself, and typically moves a centre by 0.1 eV, or by 0.3 for an early metal's d and 0.7 for a metal's p."}, "notes": ["Our DFT code projects the states on free atoms' orbitals, made orthogonal by Löwdin's method, and our own script averages over energy, so counts and shares are approximate.", "A shell's centre is the mean energy of the middle 80% of its filled states, over all its element's atoms, and its marks are the means around their 10% and 90% points. Its count includes its share of the bonds, so a formally empty shell has one too.", "What a shell has below the lowest energy that is counted, as in the 2s bands of N, O and F, is left out, so its count can be short.", "Energies are from the Fermi level, and states are counted down to −12 eV. A shell may have gaps between its marks, so its centre is a mean and needn't be a level. Weight in a distant band can pull a mark far out, and the centre too.", "Densities of states are of both spins, and are converged to about 5%, except beside narrow peaks and in dips. Those at the Fermi level are averaged over about 0.1 eV, so beside a steep edge they take in its tail.", "The rest of the states lies in shells that aren't named, such as most elements' outer s, or in no orbital, as between the atoms. Most metals' empty p shells aren't projected on, so their neighbours' counts and shares take in part of that weight.", "These states are calculated without spin–orbit coupling, which would split Pt 5d.", "The remaining notes are on the crystal's structure and ground state.", "Without a U, r²SCAN can turn an insulating oxide or halide with moments into a metal.", "The magnetic orders were compared without spin–orbit coupling, which is strong on Pt, and can change which is lowest.", "r²SCAN can give a metal moments that are too large, or that the real one lacks, and can choose the wrong order."], "caution": "The crystal's structure or ground state is in some doubt; see the notes after the results.", "values": {"filled_shells": {"Pt 5d": {"electrons_per_atom": 7.3, "centre_eV": -4.63, "lower_mark_eV": -7.2, "upper_mark_eV": -0.7}, "O 2p": {"electrons_per_atom": 4.9, "centre_eV": -3.5, "lower_mark_eV": -6.8, "upper_mark_eV": -0.8}}, "states_at_the_fermi_level_per_eV_per_atom": 0.076, "mean_states_per_eV_per_atom_in_ranges_from_the_fermi_level": {"−1.5 to 0 eV": 0.55, "−0.3 to 0 eV": 0.34, "0 to 0.3 eV": 0.37, "0 to 1.5 eV": 0.13}, "shares_at_the_fermi_level_percent": {"O 2p": 62, "Pt 5d": 36, "the rest": 3}, "states_at_the_fermi_level_per_eV_per_atom_of_its_element": {"Pt 5d": 0.14, "O 2p": 0.078}}, "structure": {"cell": {"a": 5.276, "c": 15.624}, "sites": [["Na", "6c", 0, 0, 0.1415], ["Pt", "6c", 0, 0, 0.3361], ["O", "18f", 0.0078, 0.3809, 0.9304]], "relaxed_in": "r²SCAN", "starting_structure": "a calculated one from the Open Quantum Materials Database"}, "ground_state": {"method": "r²SCAN", "program": "our DFT code", "energy_above_hull_meV_per_atom": 40, "magnetic_order": "ferromagnetic", "kind_of_order_is_decided_in_this_method": false}, "notes_on_the_results": {"notes": ["Within 1.5 eV of the Fermi level the density of states, per eV and atom and averaged over about 0.1 eV, is highest (1.12) at −0.60 eV. It stays above half of that from −0.83 to −0.23 eV. Within 1.5 eV of the Fermi level it is lowest (0.000) at +1.45 eV.", "The remaining notes are on the crystal's structure and ground state.", "The magnetic order is undecided, since the lowest states are too close to rank with confidence.", "The Pt ions lie on a symmetry axis and, by a rough count from the net moment, may have their d level partly filled, and no run started from a Jahn–Teller distortion that alternates from ion to ion. So r²SCAN could have missed a gap that needs such a distortion, or an order of the orbitals or charges.", "Spin–orbit coupling takes the ground state's density of states at the Fermi level from 0.08 to 0.29 per eV per atom."]}, "run_times": {"this_property": ["Our DFT code, r²SCAN single point with density of states (10 atoms, 8×8×8 k-mesh, 15×15×15 k-mesh for the density of states, spin-polarised): 29 s on 16 vCPUs (AMD EPYC)."]}}